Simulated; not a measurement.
{"formula": "PbF2", "space_group": "Fm-3m", "property": "relaxed structure and ground state", "method": {"name": "BLYP", "program": "dft", "in_general": "The crystal is relaxed with density functional theory in a plane-wave PAW code, using BLYP, a GGA functional, with spin. DFT starts from a learned potential's guess (PET-MAD or PET-OMat) where that lies near the starting structure, and from the starting structure too where the guess goes far. A few collinear magnetic orders are tried wherever a moment survives, and the relaxation keeps the starting symmetry unless such an order lowers it. All this is at 0 K, for perfectly ordered crystals, without zero-point energy, spin–orbit coupling, a Hubbard U or long-range dispersion forces.", "caveats": ["Spin–orbit coupling, which is left out, may narrow this gap. In our tests on 186 insulators with lead, pooled over methods from PBE and r²SCAN to hybrids and G₀W₀, it took 0.3 eV off the gap in the median, and up to 1.4."]}, "structure": {"cell": {"a": 6.063}, "sites": [["Pb", "4a", 0, 0, 0], ["F", "8c", 0.25, 0.25, 0.25]], "relaxed_in": "BLYP", "starting_structure": "a measured one from the Crystallography Open Database", "before_relaxation": {"space_group": "Fm-3m", "cell": {"a": 5.94}, "sites": [["Pb", "4a", 0, 0, 0], ["F", "8c", 0.25, 0.25, 0.25]]}}, "values": {"volume_Å3_per_atom": 18.57, "density_g_per_cm3": 7.31, "formation_energy_eV_per_atom": -2.489, "band_gap_eV": 4.48, "least_direct_gap_eV": 4.63, "magnetic_order": "none"}, "measured": ["Measured at an unlisted temperature: a = 5.940 Å (Achary and Tyagi, Powder Diffraction, 2005; COD 9014557). The relaxed volume is 6.3% larger."], "notes_on_the_results": {"notes": ["Relaxed PbF₂: space group Fm-3m, 3 atoms in the primitive cell, 18.57 Å³ per atom, 7.31 g/cm³", "Neighbours: Pb has 8 F at 2.63 Å [PbF₈ cube]. F has 4 Pb at 2.63 Å.", "Formation energy: −2.489 eV per atom, from fcc Pb (space group Fm-3m) and F₂ molecules.", "Magnetism: no moments survive from a start with parallel spins.", "Band gap (BLYP): 4.48 eV, indirect, from L to X. The least direct gap is 4.63 eV, at X. Spin–orbit coupling, which is left out, may narrow this gap. In our tests on 186 insulators with lead, pooled over methods from PBE and r²SCAN to hybrids and G₀W₀, it took 0.3 eV off the gap in the median, and up to 1.4."]}, "run_times": {"this_calculation": ["BLYP single point (3 atoms, 6×6×6 k-mesh, spin-polarised): 1 s on 4 vCPUs (Intel Xeon).", "BLYP relaxation, 2 runs (3 atoms): 1 s (9×9×9 k-mesh, 2 steps) and 3 s (6×6×6 k-mesh, 8 steps) on 4 vCPUs (Intel Xeon).", "BLYP single point with band energies, 2 runs (3 atoms, 6×6×6 k-mesh): 1 s (bands at 47 k-points) and 1 s (bands at 12 k-points) on 4 vCPUs (Intel Xeon).", "Together these used 28 vCPU-seconds."]}}